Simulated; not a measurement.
{"film": "Ir", "face": "Ir(111)", "precursor": "Ir(EtCp)(cod)", "co_reactants": ["CH3CH2I", "H2"], "abbreviations": {"EtCpH": "1-ethylcyclopentadiene, C7H10", "EtCp": "ethylcyclopentadienyl, C7H9", "cod": "1,5-cyclooctadiene, C8H12"}, "about": "A calculated cycle of thermal atomic layer deposition (ALD), in growth on one face of the film itself, so it says nothing of nucleation on another material. Its values are calculated, and use a measurement only where they say so. The precursor and the process may never have been tried, and volatility wasn't calculated. * marks an adsorbed species, (g) a gas and (s) a solid. Formulas show which atoms are joined, and no multiple bonds.", "caveat": "In rev-vdW-DF2's tests of this slab with Cl, CO and an adatom, a finer k-mesh than the energies' moved an energy of adsorption by up to 0.02 eV (1.0%), a wider cell (where the site was the same) by 0.05 eV (2.3%), and more held layers by 0.06 eV (2.9%), where the percentages are of those energies' mean size.", "series": ["Thermal ALD on Ir(111) with CH3CH2I and then H2, in which the metal's precursor changes", "Thermal ALD on Ir(111) from Ir(EtCp)(cod), in which the co-reactant changes", "Thermal ALD from Ir(EtCp)(cod) and CH3CH2I and then H2, in which the film or its face changes"], "conditions": "Ir(EtCp)(cod) at 10 Pa for 2 s, then CH3CH2I at 100 Pa for 10 s, then H2 at 100 Pa for 10 s, each followed by 5 s in vacuum.", "method": {"slab": "The slab was cut from the crystal at rev-vdW-DF2's lattice (a = 3.859 Å), and is 11.1 Å thick, with its lowest 67% of atoms held.", "dft": "Plane-wave PAW DFT in our DFT code. Each adsorbed fragment and each step was calculated alone on a slab about 11 to 14 Å wide. Learned potentials proposed poses and paths, and rev-vdW-DF2 gave the structures and the adsorbates' harmonic vibrations. r²SCAN+rVV10, optB88-vdW and RPBE are single points on those. optB88-vdW is close kin to rev-vdW-DF2, so their agreement shows little. RPBE has no dispersion, and can leave a molecule unbound on those structures, which acts as a false barrier to its landing, so its kinetics means little for bulky precursors.", "network": "The steps were listed by rule: the loss of each ligand, the scissions of small fragments, chosen transfers of H and of ligands, and the ways to volatile products. A step outside that list may be faster. A metal complex or silane that any of our cycles doses is taken only in the pose in which it lands, even where a step makes it on the face. Some have a form that is lower by 0.2 to about 2 eV, so such a step can be far too slow. A larger ligand breaks down only by the one or two routes that a rough search with the learned potential PET-MAD found easiest, and takes H in one order. That choice matters: for one Ru precursor, adding other cycles' carbon fragments cut the growth 7 to 600 times, and the precursor's own deposition thousands of times.", "rates": "Harmonic transition-state theory, on the adsorbates' own modes less a saddle's lowest, with those under 50 cm⁻¹ raised to that, and ideal gases with their full entropy. There's no tunnelling, and equivalent paths count once. Diffusion and a molecule's landing in its adsorbed state are assumed to have no barrier. An atom joins or leaves a solid, with no barrier, as a bare adatom. On a flat face a lone one usually lies well above the solid, so the last ligand may leave more easily at a real step or island. A metal atom can also do so with one of the face's O, as at a kink, and in a further run with one halogen. Either can give etching, which may or may not be real. Where DFT's layers of a compound film's own elements, or of Al or Zn, gather into islands, atoms also pass straight between those and the solids, which can speed etching as well as growth, though a step's values are a lone adatom's. Other atoms first have to leave theirs.", "simulation": "Our own mean-field rate equations, with 15 sites a nm² and nothing fitted to measurements, ran from the clean face for up to 100 cycles. Residues can go on building up for thousands, so even a growth that isn't marked as still changing may later fall, or stop. By-products never return, one with a metal, Si or B but no C or H leaves no faster than its vapour pressure in that functional allows (where it isn't also a reactant, and the calculated solids and 100 Pa of O2 can make it up; RPBE's is often many powers of ten above the others', and can give false etching), and the face keeps its structure. In a cycle, residues stay on top and block the face, and a solid that their chemical potentials favour is only noted. The precursor was also run by itself, on the steps that all its cycles on this face share, and once more with its metal's carbides, nitrides, oxides and phosphides free to grow and one atomic layer of the film within reach. Any carbon of its own can also become graphite, with no barrier, in a third such run, and in no other. In those three its own O, and its N except on a nitride, are crowded as its other fragments are. No other solid has a surface of its own, so the model can miss the growth of an oxide that ends a real window. The cycles ended sooner only where they repeated exactly, or were very slow to integrate. Any others are marked as still changing if their deposit varied by over 5% plus 0.005 atoms a nm² in the last 30, unless they swing. A swing's mean can depend on the time steps. Bare foreign adatoms that are under 1e-20 a site name no solid, unless the face also holds islands of them, or bare carbon chains.", "crowding": "A fragment's binding weakens as in DFT's layers of it, or of one with the same two or more atoms other than H, and steeply beyond the densest, which a small cell can make too sharp for a large ligand. Any other, and NH3, is raised by the layer's spreading pressure times its van der Waals footprint, and if it's volatile by at most its binding. Any attraction in DFT's layers is left out, unless single atoms gather into islands. A gas with a calculated vapour pressure counts as volatile above 1e-4 Pa, a sharp switch that can itself start or stop the growth. Only this cycle's own layers lend their curves, so another cycle on this face may crowd the same fragment differently. A molecule that may lie on top of the layer takes almost no room, so one that evaporates slowly can pile up past a layer. A metal complex's saddle is raised as its reactants are, and any other by the mean of its two sides. There are no hydrogen bonds between unlike species, so NH3 and H2O are hindered too much. In 5678 of our rev-vdW-DF2 calculations of a fragment or a saddle in a layer of another, made after this rule was chosen, the mean rise was 0.52 eV, and 0.80 eV by this rule, whose mean error was 0.50 eV (77% of the rises' mean size). 40% of those layers were of O, CO, Cl or F, and 75% on pure metals. A full layer can jam, since a step's products need their whole size in it, which can give a false lack of growth. Growth can be very sensitive to those sizes: making one residue 7% smaller cut one cycle's a hundredfold, and giving fragments that differ only in H their own sizes, in place of one, moved some onsets by over 200 K, in several functionals alike. The model also assumes that H crowds only H, that bare metal atoms crowd only each other, that a co-reactant's own O, N, halogen, Si, B, Al or Zn species crowd only each other (but for O beside a halide or oxide precursor), and that all the rest crowd each other. In DFT's layers those groups do crowd each other. The assumption stands in for a real layer's defects and for reactions on top of it, so the groups' amounts can add up to more than a real face holds. One further run has a single group. Where a layer was calculated in two cells, and its lone fragment binds more strongly in the wider one than in the narrower, that gain is left out, as is any smaller repulsion."}, "checks_against_measurements": ["This model missed our pass mark against published processes (70% of each outcome right, and temperatures within 50 K, better than guessing their median and 75% in order). So did an earlier version, whose cases guided its changes. It ran at its own doses, on flat faces, and is fitted to no case, but wasn't built blind to any. Growth counted, self-limited or not, at any temperature that the paper tried, unless one foreign solid stayed favoured. The figures are rev-vdW-DF2's. Its new cases are too few for a pass. Of 6 processes that grew the metal, it grew it in 3, but all of those are just old cases with one more dose. In 6 that grew an oxide or a nitride, it grew no metal, but nothing else either. For 7 precursors, its temperatures of decomposition were a mean 219 K from the published ones (42% of the absolute temperature; +162 K with its sign), or 120 K (23%; +40 K) if their carbon can become graphite, against 85 K for guessing their median. Many of the published ones are only upper bounds, and one is disputed. On the old cases, which are no test of the changes, it grew the metal in 19 of the 24 that did (RPBE in 4, and rev-vdW-DF2 in 2 if every adsorbate crowds every other), and wrongly in 3 of the 11 that didn't. It was off by 78 K (16%; +58 K) in 18 lowest reported temperatures of growth, against 47 K for guessing, and by 267 K (50%; +255 K) in 8 of decomposition, or 126 K (24%; +37 K) with graphite, against 86 K. Temperatures outside 50 to 650 °C count as those ends, and without graphite 9 of the 15 precursors didn't decompose below 650 °C. Most of the processes that grew the metal burn the ligands of Ru, Rh or Ir, and none confirms the model's growth from a chloride, or of a silicide or an aluminide.", "Against the tabulated enthalpies of 26 whole reactions of 12 precursors (halides, carbonyls and RuO₄), for each molecule of precursor, the mean absolute error was 1.57 eV (47% of the mean size) in rev-vdW-DF2, 1.59 (47%) in r²SCAN+rVV10, 1.94 (57%) in optB88-vdW and 1.76 (52%) in RPBE. Every one was too far uphill in every method, so the methods' spread doesn't show this error. VASP repeated three of them in all but RPBE, and was a further 0.05 to 0.36 eV uphill (2% to 13% of the error). In rev-vdW-DF2, 93 differences between them of over 0.3 eV (5.1 on average) were 15% off, and 95% had the right sign. So rev-vdW-DF2 missed our pass mark (0.5 eV and 15%). For 3 that burn two precursors' ligands, the mean absolute error was 5.53 eV (8.9% of the mean size) in rev-vdW-DF2, 4.46 (7.1%) in r²SCAN+rVV10, 5.67 (9.1%) in optB88-vdW and 4.88 (7.8%) in RPBE. So rev-vdW-DF2 missed our pass mark (the same).", "Against 15 barriers of small molecules on Ru, Rh, Ir and NiAl, derived from measurements (three are those of functionals that match molecular beams, one of them RPBE), the mean absolute error was 0.41 eV (46% of the mean size) in rev-vdW-DF2, 0.50 (55%) in r²SCAN+rVV10, 0.35 (39%) in optB88-vdW and 0.16 (18%) in RPBE. On average rev-vdW-DF2 put the 7 from the gas 0.56 eV (77%) too low, the 5 splittings on the surface 0.29 eV (31%) too low and the 3 recombinations 0.28 eV (22%) too high. In rev-vdW-DF2, 29 differences between them of over 0.2 eV (0.87 on average) were 58% off, and 86% had the right sign. So rev-vdW-DF2 missed our pass mark (0.2 eV and 25%, with differences under 50% off and 85% right in sign). RPBE met it. Trends between faces are barely tested. No measured case had a halogen, a precursor or a large ligand, or was on Mo or a silicide.", "Against 9 binding energies of H, O and small molecules on Ru, Rh and Ir, derived from measurements, the mean absolute error was 0.33 eV (29% of the mean size) in rev-vdW-DF2, 0.49 (43%) in r²SCAN+rVV10, 0.33 (29%) in optB88-vdW and 0.29 (25%) in RPBE. In rev-vdW-DF2, all of them were too strong. RPBE's error is mostly that of NH₃ and two alkanes, which it binds too weakly or not at all. In rev-vdW-DF2, 7 differences between them of over 0.2 eV (0.61 on average) were 25% off, and 100% had the right sign. So rev-vdW-DF2 missed our pass mark (0.2 eV and 25%, with differences under 50% off and 85% right in sign). Trends between faces are barely tested. No measured case had a halogen, a precursor or a large ligand, or was on Mo or a compound."], "this_network": {"fragments": 83, "steps": {"with a saddle": 93, "with no saddle on their lowest proposed path": 2, "with an estimated top": 4, "dropped, since a fragment of theirs falls apart by itself": 3}, "layers": 9}, "how_steps_are_given": "Each functional's list is the reaction energy and the barrier (electronic, in eV), and log10 of the rate constant per second at 200, 300 and 400 °C. All are for the bare face, and count from reactants that lie apart, so crowding changes them. A rate is the constant times each reactant's coverage, and a landing's is for one site at its dose's pressure. The bonds and the prefactor are rev-vdW-DF2's, and the prefactor goes with the electronic barrier at 300 °C. The lists of fastest steps rank only scissions, chosen transfers and desorption, and not additions or most other reverse steps, which may be faster.", "cycle": {"simulation": "rev-vdW-DF2's at 375 °C", "outcome": "self-limited growth, with solid C favoured", "its last cycle's balance for each Ir atom, to two figures, without traces but with side reactions, which an endless supply of gas can make huge": "Ir(EtCp)(cod)(g) + 130 CH3CH2I(g) → Ir(s) + 140 C2H4(g) + 37 H2(g) + 54 I2(g) + 13 CH4(g) + 26 HI(g) + 0.32 I(g)", "doubt": "For its gases to leave at 375 °C, the model's crowding has to weaken their binding: I2's by at least 1.8 eV and I's by at least 1.1 eV. On a real face they may stay, or react in another way.", "route": "One closed route along that cycle's net flows, for one unit of Ir. Others run beside it, so its net reaction needn't be the balance. On balance this route takes up no CH3CH2I.", "net": {"reaction": "Ir(EtCp)(cod)(g) + 9/2 H2(g) → Ir(s) + 15/2 C2H4(g)", "electronic energy, and free energy at 200, 300 and 400 °C with each gas at 1 bar, in eV": {"rev-vdW-DF2": [2.27, -0.09, -0.65, -1.18], "r²SCAN+rVV10": [2.34, -0.01, -0.57, -1.1], "optB88-vdW": [1.99, -0.36, -0.92, -1.45], "RPBE": [0.51, -1.84, -2.4, -2.94]}, "agreement": "The functionals agree on the sign at 300 °C, where they differ by up to 1.83 eV, or 161% of its mean size.", "by_other_methods": {"about": "Enthalpy at 298 K, partly from measurement. The gases and the solid's free atoms are in each method, in Gaussians, with rev-vdW-DF2's vibrations. The atoms condense by their elements' measured enthalpies of sublimation (CRC Handbook, 2000), and a compound forms from its elements in rev-vdW-DF2. It has no spin–orbit coupling, whose lowering of a heavy atom would put deposition further downhill. No rate or simulation uses it. Against the tabulated enthalpies of 12 reductions of gaseous halides and oxides by H₂, the mean absolute error was 0.46 eV (20% of the mean size) in ωB97M-V, 0.55 (23%) in ωB97M(2) and 0.35 (15%) in CCSD(T). So ωB97M-V missed our pass mark (0.5 eV and 15%). On the 26 reactions by which the slabs' methods were checked, the mean absolute error was 0.72 eV (21% of the mean size) in ωB97M-V, 0.85 (25%) in ωB97M(2) and 0.32 (9.4%) in CCSD(T). On the 3 that burn ligands, the mean absolute error was 1.68 eV (2.7% of the mean size) in ωB97M-V, 1.68 (2.7%) in ωB97M(2) and 0.32 (2.1%) in CCSD(T) (on the 1 that gave a value). No scored case had Rh or Ir.", "enthalpy_at_25_°C_eV": {"CCSD(T)": 2.61, "ωB97M-V": 2.42, "ωB97M(2)": 3.43}}}, "doses": [{"dose": "Ir(EtCp)(cod)", "sum": "Ir(EtCp)(cod)(g) + CH* + C* → Ir(s) + CCHCHCCHC* + 11/4 CCHCHC* + 27/4 H2(g)", "steps": [{"step": "Ir(EtCp)(cod)(g) → Ir(EtCp)(cod)*", "rev-vdW-DF2": [-1.34, 0.0, 3.6, 3.6, 3.5], "r²SCAN+rVV10": [-1.66, 0.0, 3.6, 3.6, 3.5], "optB88-vdW": [-1.46, 0.0, 3.6, 3.6, 3.5], "RPBE": [0.24, 0.24, -4.7, -4.1, -3.6]}, {"step": "Ir(EtCp)(cod)* → Ir(cyclo[CCH2CH2CHCHCH2CH2CH])(EtCp)* + H*", "rev-vdW-DF2": [-2.6, 0.51, 9.6, 10.2, 10.7], "r²SCAN+rVV10": [-3.0, 0.4, 10.8, 11.1, 11.4], "optB88-vdW": [-2.39, 0.58, 8.9, 9.6, 10.2], "RPBE": [-0.9, 1.08, 3.6, 5.2, 6.4], "bonds_at_the_saddle": "C–H 1.68 Å", "log10_prefactor": 14.7}, {"step": "Ir(cyclo[CCH2CH2CHCHCH2CH2CH])(EtCp)* → Ir(EtCp)* + cyclo[CCH2CH2CHCHCH2CH2CH]*", "note": "Its lowest proposed path had no saddle. Any further barrier is the height of a pose on that path over the lowest one.", "rev-vdW-DF2": [0.03, 1.37, 0.2, 2.8, 4.6], "r²SCAN+rVV10": [0.0, 1.45, -0.6, 2.0, 4.0], "optB88-vdW": [0.03, 1.33, 0.7, 3.1, 4.9], "RPBE": [-0.43, 1.27, 1.3, 3.6, 5.3], "log10_prefactor": 14.8}, {"step": "cyclo[CCH2CH2CHCHCH2CH2CH]* → cyclo[CCH2CH2CHCCH2CH2CH]* + H*", "rev-vdW-DF2": [-0.47, 0.14, 12.6, 12.7, 12.7], "r²SCAN+rVV10": [-0.57, 0.07, 13.0, 13.1, 13.1], "optB88-vdW": [-0.37, 0.25, 11.4, 11.7, 11.8], "RPBE": [-0.28, 0.3, 10.9, 11.2, 11.5], "bonds_at_the_saddle": "C–H 1.40 Å", "log10_prefactor": 13.9}, {"step": "cyclo[CCH2CH2CHCCH2CH2CH]* → cyclo[CCH2CH2CHCCHCH2CH]* + H*", "rev-vdW-DF2": [-0.38, 0.32, 10.5, 11.0, 11.3], "r²SCAN+rVV10": [-0.43, 0.3, 10.7, 11.1, 11.4], "optB88-vdW": [-0.33, 0.41, 9.6, 10.2, 10.7], "RPBE": [-0.3, 0.4, 9.7, 10.3, 10.7], "bonds_at_the_saddle": "C–H 1.51 Å", "log10_prefactor": 13.8}, {"step": "cyclo[CCH2CH2CHCCHCH2CH]* → cyclo[CCCH2CH2CCHCH2CH]* + H*", "rev-vdW-DF2": [-0.29, 0.32, 10.6, 11.1, 11.4], "r²SCAN+rVV10": [-0.42, 0.21, 11.7, 12.0, 12.2], "optB88-vdW": [-0.24, 0.41, 9.7, 10.3, 10.8], "RPBE": [-0.27, 0.36, 10.2, 10.8, 11.2], "bonds_at_the_saddle": "C–H 1.46 Å", "log10_prefactor": 13.9}, {"step": "Ir(EtCp)* → Ir(cyclo[C(CHCH3)CHCHCHCH])* + H*", "rev-vdW-DF2": [0.16, 0.78, 5.8, 7.0, 7.9], "r²SCAN+rVV10": [0.04, 0.83, 5.3, 6.6, 7.5], "optB88-vdW": [0.23, 0.81, 5.5, 6.8, 7.7], "RPBE": [0.61, 0.95, 4.0, 5.5, 6.6], "bonds_at_the_saddle": "C–H 1.87 Å", "log10_prefactor": 13.9}, {"step": "cyclo[CCCH2CH2CCHCH2CH]* → cyclo[CCCH2CH2CCCH2CH]* + H*", "rev-vdW-DF2": [-0.07, 0.69, 6.9, 8.0, 8.8], "r²SCAN+rVV10": [-0.18, 0.62, 7.6, 8.6, 9.3], "optB88-vdW": [-0.02, 0.77, 6.0, 7.3, 8.2], "RPBE": [-0.04, 0.74, 6.3, 7.5, 8.4], "bonds_at_the_saddle": "C–H 1.39 Å", "log10_prefactor": 14.0}, {"step": "Ir(cyclo[C(CHCH3)CHCHCHCH])* → Ir* + cyclo[C(CHCH3)CHCHCHCH]*", "rev-vdW-DF2": [-0.03, 0.7, 2.7, 4.2], "r²SCAN+rVV10": [-0.05, 1.29, -0.6, 1.7, 3.3], "optB88-vdW": [0.04, 0.7, 2.7, 4.2], "RPBE": [0.49, 1.71, -5.0, -2.0, 0.2], "bonds_at_the_saddle": "Ir–C 2.68 Å", "log10_prefactor": 13.0}, {"step": "cyclo[CCCH2CH2CCCH2CH]* → CCH2CH2CCCH2CHC*", "rev-vdW-DF2": [-0.8, 1.03, 2.8, 4.6, 5.9], "r²SCAN+rVV10": [-0.93, 1.01, 2.9, 4.7, 6.0], "optB88-vdW": [-0.78, 1.07, 2.3, 4.3, 5.6], "RPBE": [-0.93, 1.03, 2.8, 4.6, 5.9], "bonds_at_the_saddle": "C–C 1.93 Å", "log10_prefactor": 13.6}, {"step": "CCH2CH2CCCH2CHC* → CCH2CH2CCCHCHC* + H*", "rev-vdW-DF2": [0.07, 1.09, 3.6, 5.4, 6.6], "r²SCAN+rVV10": [0.11, 1.2, 2.4, 4.3, 5.7], "optB88-vdW": [0.02, 1.11, 3.4, 5.1, 6.4], "RPBE": [0.02, 1.12, 3.2, 5.0, 6.3], "bonds_at_the_saddle": "C–H 1.46 Å", "log10_prefactor": 14.9}, {"step": "cyclo[C(CHCH3)CHCHCHCH]* → cyclo[C(CHCH2)CHCHCHCH]* + H*", "rev-vdW-DF2": [-0.11, 0.69, 6.5, 7.6, 8.4], "r²SCAN+rVV10": [-0.17, 0.67, 6.8, 7.9, 8.6], "optB88-vdW": [-0.03, 0.81, 5.4, 6.7, 7.6], "RPBE": [0.09, 0.87, 4.6, 6.1, 7.1], "bonds_at_the_saddle": "C–H 1.48 Å", "log10_prefactor": 13.7}, {"step": "cyclo[C(CHCH2)CHCHCHCH]* → cyclo[C(CHCH)CHCHCHCH]* + H*", "rev-vdW-DF2": [0.07, 0.71, 6.8, 8.0, 8.8], "r²SCAN+rVV10": [-0.05, 0.63, 7.7, 8.7, 9.4], "optB88-vdW": [0.15, 0.82, 5.6, 7.0, 7.9], "RPBE": [0.12, 0.77, 6.1, 7.4, 8.3], "bonds_at_the_saddle": "C–H 1.47 Å", "log10_prefactor": 14.2}, {"step": "CCH2CH2CCCHCHC* → CCH2CH2C* + CCHCHC*", "rev-vdW-DF2": [-0.35, 1.54, -2.4, 0.3, 2.3], "r²SCAN+rVV10": [-0.51, 1.61, -3.2, -0.3, 1.7], "optB88-vdW": [-0.17, 1.6, -3.1, -0.3, 1.8], "RPBE": [-0.23, 1.59, -3.0, -0.1, 1.9], "bonds_at_the_saddle": "C–C 1.94 Å", "log10_prefactor": 13.9}, {"step": "cyclo[C(CHCH)CHCHCHCH]* → cyclo[C(CHC)CHCHCHCH]* + H*", "rev-vdW-DF2": [0.06, 0.56, 8.6, 9.4, 10.0], "r²SCAN+rVV10": [0.03, 0.53, 8.9, 9.7, 10.3], "optB88-vdW": [0.1, 0.62, 8.0, 8.9, 9.6], "RPBE": [0.09, 0.58, 8.3, 9.2, 9.8], "bonds_at_the_saddle": "C–H 1.54 Å", "log10_prefactor": 14.3}, {"step": "cyclo[C(CHC)CHCHCHCH]* → cyclo[C(CHC)CCHCHCH]* + H*", "rev-vdW-DF2": [0.53, 1.11, 2.8, 4.6, 5.9], "r²SCAN+rVV10": [0.48, 1.11, 2.7, 4.6, 5.9], "optB88-vdW": [0.61, 1.22, 1.5, 3.6, 5.0], "RPBE": [0.58, 1.19, 1.9, 3.9, 5.3], "bonds_at_the_saddle": "C–H 1.56 Å", "log10_prefactor": 14.3}, {"step": "cyclo[C(CHC)CCHCHCH]* → cyclo[C(CHC)CCCHCH]* + H*", "rev-vdW-DF2": [0.47, 1.09, 3.6, 5.5, 6.9], "r²SCAN+rVV10": [0.55, 1.16, 3.0, 5.0, 6.4], "optB88-vdW": [0.32, 1.01, 4.5, 6.3, 7.5], "RPBE": [0.08, 0.84, 6.3, 7.8, 8.8], "bonds_at_the_saddle": "C–H 1.49 Å", "log10_prefactor": 15.2}, {"step": "cyclo[C(CHC)CCCHCH]* → CCHCHC(C)CHC*", "note": "Its top is the highest of several saddles.", "rev-vdW-DF2": [-0.96, 0.18, 11.5, 11.8, 12.0], "r²SCAN+rVV10": [-1.16, 0.16, 11.7, 11.9, 12.1], "optB88-vdW": [-0.8, 0.26, 10.6, 11.0, 11.3], "RPBE": [-0.69, 0.26, 10.6, 11.0, 11.3], "bonds_at_the_saddle": "C–C 1.81 Å", "log10_prefactor": 13.3}, {"step": "CCHCHC(C)CHC* → CCHCHCCHC* + C*", "rev-vdW-DF2": [0.07, 1.46, -2.2, 0.4, 2.3], "r²SCAN+rVV10": [-0.01, 1.42, -1.8, 0.8, 2.6], "optB88-vdW": [0.04, 1.51, -2.7, 0.1, 2.0], "RPBE": [0.05, 1.61, -3.8, -0.9, 1.2], "bonds_at_the_saddle": "C–C 2.71 Å", "log10_prefactor": 13.3}, {"step": "CCH2CH2C* → CCH2CHC* + H*", "rev-vdW-DF2": [0.28, 0.99, 3.7, 5.4, 6.5], "r²SCAN+rVV10": [0.16, 0.93, 4.4, 5.9, 6.9], "optB88-vdW": [0.35, 1.08, 2.8, 4.6, 5.9], "RPBE": [0.43, 1.15, 2.1, 4.0, 5.3], "bonds_at_the_saddle": "C–H 1.63 Å", "log10_prefactor": 14.1}, {"step": "CCH2CHC* → CCHCHC* + H*", "rev-vdW-DF2": [-0.14, 0.8, 5.8, 7.1, 8.0], "r²SCAN+rVV10": [-0.23, 0.75, 6.4, 7.6, 8.4], "optB88-vdW": [-0.08, 0.9, 4.8, 6.2, 7.3], "RPBE": [-0.02, 0.93, 4.5, 6.0, 7.0], "bonds_at_the_saddle": "C–H 1.47 Å", "log10_prefactor": 14.1}, {"step": "C* + H* → CH*", "times": "1/2", "rev-vdW-DF2": [-0.47, 0.63, 6.5, 7.6, 8.4], "r²SCAN+rVV10": [-0.37, 0.68, 6.0, 7.2, 8.1], "optB88-vdW": [-0.5, 0.66, 6.2, 7.3, 8.2], "RPBE": [-0.54, 0.62, 6.6, 7.7, 8.5], "bonds_at_the_saddle": "C–H 1.53 Å", "log10_prefactor": 13.2}, {"step": "CH* + C* → CHC*", "times": "3/4", "rev-vdW-DF2": [0.72, 1.44, -2.3, 0.4, 2.3], "r²SCAN+rVV10": [0.79, 1.53, -3.2, -0.4, 1.6], "optB88-vdW": [0.68, 1.41, -2.0, 0.6, 2.5], "RPBE": [0.65, 1.41, -2.0, 0.7, 2.5], "bonds_at_the_saddle": "C–C 2.29 Å", "log10_prefactor": 13.0}, {"step": "CHC* + CH* → CHCHC*", "times": "3/4", "rev-vdW-DF2": [0.0, 1.27, -0.5, 1.8, 3.4], "r²SCAN+rVV10": [0.08, 1.4, -1.9, 0.7, 2.5], "optB88-vdW": [-0.05, 1.25, -0.3, 2.0, 3.6], "RPBE": [-0.01, 1.27, -0.6, 1.8, 3.4], "bonds_at_the_saddle": "C–C 2.00 Å", "log10_prefactor": 13.0}, {"step": "CHCHC* + C* → CCHCHC*", "times": "3/4", "rev-vdW-DF2": [-0.53, 1.12, 1.2, 3.2, 4.7], "r²SCAN+rVV10": [-0.42, 1.27, -0.4, 1.9, 3.6], "optB88-vdW": [-0.54, 1.12, 1.2, 3.3, 4.7], "RPBE": [-0.57, 1.12, 1.2, 3.3, 4.7], "bonds_at_the_saddle": "C–C 2.13 Å", "log10_prefactor": 13.1}, {"step": "2 H* → H2*", "times": "27/4", "rev-vdW-DF2": [0.96, 1.01, 4.0, 6.0, 7.3], "r²SCAN+rVV10": [1.18, 1.19, 2.2, 4.4, 6.0], "optB88-vdW": [0.88, 0.95, 4.7, 6.5, 7.8], "RPBE": [0.77, 0.93, 4.9, 6.7, 7.9], "bonds_at_the_saddle": "H–H 0.76 Å", "log10_prefactor": 14.9}, {"step": "H2* → H2(g)", "times": "27/4", "rev-vdW-DF2": [0.05, 0.05, 11.1, 11.0, 11.0], "r²SCAN+rVV10": [0.06, 0.06, 11.0, 10.9, 10.9], "optB88-vdW": [0.06, 0.06, 11.0, 10.9, 10.9], "RPBE": [-0.02, 0.0, 11.8, 11.6, 11.5], "log10_prefactor": 11.4}, {"step": "Ir* → Ir(s)", "reaction_energy_eV": {"rev-vdW-DF2": -1.83, "r²SCAN+rVV10": -1.93, "optB88-vdW": -1.73, "RPBE": -1.72}}]}, {"dose": "H2", "sum": "CCHCHCCHC* + 11/4 CCHCHC* + 45/4 H2(g) → 15/2 C2H4(g) + CH* + C*", "steps": [{"step": "CCHCHCCHC* → CHCCHCHC* + C*", "rev-vdW-DF2": [0.17, 1.29, -0.2, 2.1, 3.8], "r²SCAN+rVV10": [0.1, 1.31, -0.5, 1.9, 3.6], "optB88-vdW": [0.2, 1.27, -0.1, 2.2, 3.9], "RPBE": [0.21, 1.31, -0.4, 1.9, 3.6], "bonds_at_the_saddle": "C–C 2.23 Å", "log10_prefactor": 13.4}, {"step": "CHCCHCHC* → CCHCHC* + CH*", "note": "Its lowest proposed path had no saddle. Any further barrier is the height of a pose on that path over the lowest one.", "rev-vdW-DF2": [-0.46, 3.3, 4.9, 6.1], "r²SCAN+rVV10": [-0.66, 0.95, 3.2, 4.9, 6.1], "optB88-vdW": [-0.28, 0.99, 2.8, 4.5, 5.8], "RPBE": [-0.27, 0.98, 2.9, 4.6, 5.8], "log10_prefactor": 13.2}, {"step": "H2(g) → H2*", "times": "45/4", "rev-vdW-DF2": [-0.05, 0.0, 5.8, 5.7, 5.7], "r²SCAN+rVV10": [-0.06, 0.0, 5.8, 5.7, 5.7], "optB88-vdW": [-0.06, 0.0, 5.8, 5.7, 5.7], "RPBE": [0.02, 0.02, 5.8, 5.7, 5.7]}, {"step": "H2* → 2 H*", "times": "45/4", "rev-vdW-DF2": [-0.96, 0.06, 10.7, 10.8, 10.9], "r²SCAN+rVV10": [-1.18, 0.0, 11.3, 11.3, 11.3], "optB88-vdW": [-0.88, 0.07, 10.6, 10.7, 10.8], "RPBE": [-0.77, 0.16, 9.6, 9.9, 10.1], "bonds_at_the_saddle": "H–H 0.76 Å", "log10_prefactor": 11.3}, {"step": "CCHCHC* + H* → CCH2CHC*", "times": "15/4", "rev-vdW-DF2": [0.14, 3.0, 4.7, 5.9], "r²SCAN+rVV10": [0.23, 0.98, 2.5, 4.3, 5.5], "optB88-vdW": [0.08, 0.98, 2.5, 4.3, 5.6], "RPBE": [0.02, 0.95, 2.8, 4.6, 5.8], "bonds_at_the_saddle": "C–H 1.47 Å", "log10_prefactor": 12.9}, {"step": "CCH2CHC* + H* → CCH2CH2C*", "times": "15/4", "rev-vdW-DF2": [-0.28, 0.71, 5.5, 6.8, 7.7], "r²SCAN+rVV10": [-0.16, 0.78, 4.9, 6.3, 7.2], "optB88-vdW": [-0.35, 0.73, 5.4, 6.7, 7.6], "RPBE": [-0.43, 0.72, 5.5, 6.8, 7.7], "bonds_at_the_saddle": "C–H 1.63 Å", "log10_prefactor": 13.1}, {"step": "CCH2CH2C* → 2 CH2C*", "times": "15/4", "rev-vdW-DF2": [0.07, 1.54, -1.3, 1.5, 3.4], "r²SCAN+rVV10": [-0.09, 1.64, -2.3, 0.6, 2.6], "optB88-vdW": [0.09, 1.48, -0.7, 1.9, 3.8], "RPBE": [0.15, 1.57, -1.6, 1.2, 3.1], "bonds_at_the_saddle": "C–C 2.67 Å", "log10_prefactor": 15.0}, {"step": "CH2C* + H* → CH2CH*", "times": "15/2", "rev-vdW-DF2": [0.45, 0.62, 6.2, 7.3, 8.1], "r²SCAN+rVV10": [0.6, 0.64, 5.5, 6.8, 7.7], "optB88-vdW": [0.39, 0.65, 6.0, 7.1, 8.0], "RPBE": [0.42, 0.62, 6.3, 7.4, 8.2], "bonds_at_the_saddle": "C–H 1.39 Å", "log10_prefactor": 12.8}, {"step": "CH2CH* + H* → C2H4*", "times": "15/2", "rev-vdW-DF2": [0.17, 0.45, 8.0, 8.8, 9.4], "r²SCAN+rVV10": [0.25, 0.45, 8.0, 8.8, 9.4], "optB88-vdW": [0.08, 0.48, 7.6, 8.5, 9.2], "RPBE": [0.06, 0.45, 8.0, 8.8, 9.4], "bonds_at_the_saddle": "C–H 1.48 Å", "log10_prefactor": 12.7}, {"step": "C2H4* → C2H4(g)", "times": "15/2", "rev-vdW-DF2": [1.39, 1.39, 2.7, 5.1, 6.8], "r²SCAN+rVV10": [1.6, 1.6, 0.4, 3.2, 5.2], "optB88-vdW": [1.35, 1.35, 3.1, 5.5, 7.1], "RPBE": [0.61, 0.61, 11.0, 12.0, 12.7], "log10_prefactor": 17.3}]}]}, "competing_reactions": {"fastest_steps_of_each_reactant_and_ligand": {"Ir(EtCp)(cod)*": [{"step": "Ir(EtCp)(cod)* → Ir(cyclo[CCH2CH2CHCHCH2CH2CH])(EtCp)* + H*", "values": "as above"}, {"step": "Ir(EtCp)(cod)* → Ir(cyclo[C(CHCH3)CHCHCHCH])(cod)* + H*", "rev-vdW-DF2": [-2.92, 0.54, 8.8, 9.5, 9.9], "r²SCAN+rVV10": [-3.35, 0.43, 10.0, 10.4, 10.8], "optB88-vdW": [-2.7, 0.67, 7.4, 8.3, 9.0], "RPBE": [-1.21, 1.11, 2.7, 4.4, 5.7], "bonds_at_the_saddle": "C–H 1.53 Å", "log10_prefactor": 14.2}, {"step": "Ir(EtCp)(cod)* → Ir(EtCp)(cod)(g)", "rev-vdW-DF2": [1.34, 1.34, 4.5, 6.8, 8.4], "r²SCAN+rVV10": [1.66, 1.66, 1.1, 4.0, 6.0], "optB88-vdW": [1.46, 1.46, 3.2, 5.7, 7.5], "RPBE": [-0.24, 0.0, 13.0, 13.1, 13.1], "log10_prefactor": 18.6}], "CH3CH2I*": [{"step": "CH3CH2I* → C2H5* + I*", "note": "In DFT further bonds parted beyond its top.", "rev-vdW-DF2": [-1.28, 0.21, 11.5, 11.7, 11.9], "r²SCAN+rVV10": [-1.45, 0.22, 11.3, 11.6, 11.8], "optB88-vdW": [-1.26, 0.23, 11.2, 11.5, 11.7], "RPBE": [-1.07, 0.28, 10.7, 11.1, 11.3], "bonds_at_the_saddle": "C–I 2.57 Å", "log10_prefactor": 13.5}, {"step": "CH3CH2I* → CH2CH2I* + H*", "note": "In DFT further bonds parted beyond its top.", "rev-vdW-DF2": [-0.15, 0.22, 11.4, 11.6, 11.8], "r²SCAN+rVV10": [-0.26, 0.23, 11.3, 11.6, 11.8], "optB88-vdW": [-0.14, 0.24, 11.2, 11.5, 11.7], "RPBE": [0.1, 0.29, 10.6, 11.0, 11.3], "bonds_at_the_saddle": "C–H 1.19 Å", "log10_prefactor": 13.5}, {"step": "CH3CH2I* → CH3CH2I(g)", "rev-vdW-DF2": [4.3, 6.4, 7.8], "r²SCAN+rVV10": [1.42, 1.42, 1.7, 4.2, 5.9], "optB88-vdW": [1.13, 1.13, 4.8, 6.7, 8.1], "RPBE": [0.15, 0.15, 13.0, 13.1, 13.1], "log10_prefactor": 16.7}], "H2*": [{"step": "H2* → H2(g)", "values": "as above"}, {"step": "H2* → 2 H*", "values": "as above"}], "(EtCp)*": [{"step": "(EtCp)* → cyclo[C(CHCH3)CHCHCHCH]* + H*", "rev-vdW-DF2": [-0.56, 0.42, 9.7, 10.3, 10.8], "r²SCAN+rVV10": [-0.69, 0.35, 10.5, 10.9, 11.3], "optB88-vdW": [-0.5, 0.51, 8.7, 9.5, 10.0], "RPBE": [-0.36, 0.56, 8.2, 9.0, 9.7], "bonds_at_the_saddle": "C–H 1.39 Å", "log10_prefactor": 14.0}], "cod*": [{"step": "cod* → cyclo[CCH2CH2CHCHCH2CH2CH]* + H*", "rev-vdW-DF2": [-0.43, 0.13, 12.6, 12.6, 12.6], "r²SCAN+rVV10": [-0.46, 0.09, 13.0, 12.9, 12.9], "optB88-vdW": [-0.35, 0.25, 11.3, 11.5, 11.7], "RPBE": [-0.35, 0.22, 11.5, 11.8, 11.9], "bonds_at_the_saddle": "C–H 1.46 Å", "log10_prefactor": 13.7}, {"step": "cod* → cod(g)", "rev-vdW-DF2": [2.07, 2.07, -2.9, 0.9, 3.6], "r²SCAN+rVV10": [2.54, 2.54, -7.9, -3.2, 0.1], "optB88-vdW": [1.95, 1.95, -1.6, 2.0, 4.5], "RPBE": [-0.05, 0.0, 13.0, 13.1, 13.1], "log10_prefactor": 19.2}]}, "the_precursor_alone": {"about": "One dose and purge of the precursor on the clean face at 400 °C, in rev-vdW-DF2's simulation.", "gases_given_off_less_taken_up_per_nm2": {"H2(g)": 8.6, "Ir(EtCp)(cod)(g)": -1.3}, "left_on_each_nm2": {"CCHCHC*": 2.1, "CCHCHCCHC*": 1.3, "CCHCHC(C)CHC*": 0.38}, "one_of_its_routes": "Ir(EtCp)(cod)(g) → Ir(s) + CCHCHC(C)CHC* + 2 CCHCHC* + 7 H2(g)", "steps": [{"step": "Ir(EtCp)(cod)(g) → Ir(EtCp)(cod)*", "values": "as above"}, {"step": "Ir(EtCp)(cod)* → Ir(cyclo[CCH2CH2CHCHCH2CH2CH])(EtCp)* + H*", "values": "as above"}, {"step": "Ir(cyclo[CCH2CH2CHCHCH2CH2CH])(EtCp)* → Ir(EtCp)* + cyclo[CCH2CH2CHCHCH2CH2CH]*", "values": "as above"}, {"step": "cyclo[CCH2CH2CHCHCH2CH2CH]* → cyclo[CCH2CH2CHCCH2CH2CH]* + H*", "values": "as above"}, {"step": "cyclo[CCH2CH2CHCCH2CH2CH]* → cyclo[CCH2CH2CHCCHCH2CH]* + H*", "values": "as above"}, {"step": "cyclo[CCH2CH2CHCCHCH2CH]* → cyclo[CCCH2CH2CCHCH2CH]* + H*", "values": "as above"}, {"step": "Ir(EtCp)* → Ir(cyclo[C(CHCH3)CHCHCHCH])* + H*", "values": "as above"}, {"step": "cyclo[CCCH2CH2CCHCH2CH]* → cyclo[CCCH2CH2CCCH2CH]* + H*", "values": "as above"}, {"step": "Ir(cyclo[C(CHCH3)CHCHCHCH])* → Ir* + cyclo[C(CHCH3)CHCHCHCH]*", "values": "as above"}, {"step": "cyclo[CCCH2CH2CCCH2CH]* → CCH2CH2CCCH2CHC*", "values": "as above"}, {"step": "CCH2CH2CCCH2CHC* → CCH2CH2CCCHCHC* + H*", "values": "as above"}, {"step": "cyclo[C(CHCH3)CHCHCHCH]* → cyclo[C(CHCH2)CHCHCHCH]* + H*", "values": "as above"}, {"step": "cyclo[C(CHCH2)CHCHCHCH]* → cyclo[C(CHCH)CHCHCHCH]* + H*", "values": "as above"}, {"step": "CCH2CH2CCCHCHC* → CCH2CH2C* + CCHCHC*", "values": "as above"}, {"step": "cyclo[C(CHCH)CHCHCHCH]* → cyclo[C(CHC)CHCHCHCH]* + H*", "values": "as above"}, {"step": "cyclo[C(CHC)CHCHCHCH]* → cyclo[C(CHC)CCHCHCH]* + H*", "values": "as above"}, {"step": "cyclo[C(CHC)CCHCHCH]* → cyclo[C(CHC)CCCHCH]* + H*", "values": "as above"}, {"step": "cyclo[C(CHC)CCCHCH]* → CCHCHC(C)CHC*", "values": "as above"}, {"step": "CCH2CH2C* → CCH2CHC* + H*", "values": "as above"}, {"step": "CCH2CHC* → CCHCHC* + H*", "values": "as above"}, {"step": "2 H* → H2*", "times": "7", "values": "as above"}, {"step": "H2* → H2(g)", "times": "7", "values": "as above"}, {"step": "Ir* → Ir(s)", "values": "as above"}]}, "by_thermodynamics": {"about": "Each reactant's most favourable overall reaction by itself or with the film, whatever its rate, among the calculated solids and this network's gases, by rev-vdW-DF2's free energy at 300 °C.", "Ir(EtCp)(cod)": {"reaction": "Ir(EtCp)(cod)(g) → Ir(s) + 39/4 C(s) + 21/4 CH4(g)", "electronic energy, and free energy at 200, 300 and 400 °C with each gas at 1 bar, in eV": {"rev-vdW-DF2": [-5.79, -8.85, -9.42, -9.96], "r²SCAN+rVV10": [-5.97, -9.03, -9.59, -10.14], "optB88-vdW": [-5.98, -9.04, -9.61, -10.15], "RPBE": [-5.19, -8.25, -8.82, -9.37]}, "agreement": "The functionals agree on the sign at 300 °C, where they differ by up to 0.79 eV, or 8% of its mean size."}, "CH3CH2I": {"reaction": "CH3CH2I(g) → C(s) + CH4(g) + HI(g)", "electronic energy, and free energy at 200, 300 and 400 °C with each gas at 1 bar, in eV": {"rev-vdW-DF2": [-0.24, -0.93, -1.03, -1.14], "r²SCAN+rVV10": [-0.23, -0.91, -1.02, -1.12], "optB88-vdW": [-0.24, -0.92, -1.03, -1.14], "RPBE": [-0.18, -0.86, -0.97, -1.08]}, "agreement": "The functionals agree on the sign at 300 °C, where they differ by up to 0.06 eV, or 6% of its mean size."}, "H2": "none"}, "decomposition_in_the_gas": {"method": "Single points in Gaussian bases in our DFT code, on PBE0-D3(BJ) structures, for the single steps that a search with the learned potential OrbMol-v2 found likeliest. Saddles have transition-state theory's rates, and bonds that break without one a ceiling, from rejoining at every collision. The rates are for 10 Pa of the vapour in 100 Pa of N2, and are forward ones alone, so less is lost where the products rejoin. Surfaces, chains and routes of several steps aren't counted, and can be far faster. Against 5 measured rates of silanes' and aluminium alkyls' eliminations at high pressure, the rates were off by a mean factor of 18.1 in ωB97M-V, 19.8 in PBE0-D3(BJ) and 86.0 in r²SCAN-D4. As free-energy barriers, in ωB97M-V, 8 differences between them of over 0.2 eV (0.68 on average) were 29% off, and 100% had the right sign. So ωB97M-V missed our pass mark (tenfold, with differences under 50% off and 85% right in sign). No transition metal's rate was checked, nor the slowing at low pressure. These rates aren't in the simulation.", "Ir(EtCp)(cod)": {"fastest_at_400_°C": "Ir(EtCp)(cod) → Ir(cyclo[C(CH2)CHCHCHCH])(cod) + CH3", "doubts": ["A cyclic diene can pass its hydrogens to the metal and on to another ligand, or lose them as H2, in several steps, which the total lacks."], "log10 of a ceiling on the calculated channels' forward rate per second at 200, 300 and 400 °C": {"ωB97M-V": [-18.6, -12.0, -7.3], "PBE0-D3(BJ)": [-16.9, -10.6, -6.1], "r²SCAN-D4": [-13.4, -7.7, -3.7], "ωB97M(2)": [-18.9, -12.2, -7.5]}}, "CH3CH2I": {"fastest_at_400_°C": "CH3CH2I → C2H5 + I", "log10 of a ceiling on the calculated channels' forward rate per second at 200, 300 and 400 °C": {"ωB97M-V": [-9.1, -5.1, -2.4], "PBE0-D3(BJ)": [-9.4, -5.3, -2.5], "r²SCAN-D4": [-8.0, -4.2, -1.5], "ωB97M(2)": [-10.2, -6.0, -3.1], "CCSD(T)": [-10.0, -5.8, -3.0]}}, "H2": {"fastest_at_400_°C": "H2 → 2 H", "log10 of a ceiling on the calculated channels' forward rate per second at 200, 300 and 400 °C": {"ωB97M-V": [-39.8, -31.6, -25.8], "PBE0-D3(BJ)": [-38.0, -30.1, -24.5], "r²SCAN-D4": [-39.4, -31.3, -25.6], "ωB97M(2)": [-39.8, -31.6, -25.8], "CCSD(T)": [-40.2, -31.9, -26.1]}}}}, "simulated_growth": {"about": "Simulated every 25 °C. Growth is the metal's atoms a nm² in the last cycle, and counts from 0.15. It's unlimited, as in chemical vapour deposition, if it's over 30 or if a dose of the precursor by itself still deposits over a quarter as much after 200 to 1,900 s of it, on the shared steps, which lack any traps or routes that this cycle's add. That deposit may then still be changing, by tenfold or more. What one reactant deposits otherwise is named at about that share, and etching is a net loss of the metal. Such rates assume an endless supply of gas. Self-limited growth needn't be saturated, since the cycle may clear the residues that stop a reactant by itself. A window is where growth is self-limited, the metal's share of the deposit is within 9 at.% of the film's, the precursor doesn't go on depositing with its residues, and no foreign solid is named. One is named only if it's favoured at the end of every dose (in unlimited growth, of the precursor's), among the elements and the incomplete set of compounds, nearly all binary, that were calculated. The face also has to hold over one atom a nm² of each of its foreign elements, even if only in whole ligands, so a solid may be favoured within a window too. Of several, the one that gains most for each of its atoms is named, though another may be more stable. All four functionals put every checked deposition from a halide, a carbonyl or RuO4 too far uphill, by about half of its enthalpy's mean size, so a lack of growth, or etching, may be false even where they agree.", "doubt": "The precursor's carbon has no sink in the model's main runs, so any that stays shuts the face, and limits the growth by assumption. A lack of deposition by the precursor alone, or a window's upper end, is therefore no sign that it's stable. In the other limit, if its carbon can also become graphite with no barrier, which may be too easy, the precursor alone first goes on depositing at 350 °C in rev-vdW-DF2. Only bare C atoms and chains become graphite, so any other fragments can jam the face, and delay that by over 100 K.", "rev-vdW-DF2": {"outcomes": {"50 to 100 °C": "no growth of Ir", "125 to 325 °C": "no growth of Ir, with solid C favoured", "350 to 650 °C": "self-limited growth, with solid C favoured"}, "°C": [100, 150, 200, 250, 300, 350, 400], "Ir in a cycle": [0, 0, 0, 0.0052, 0.044, 0.35, 0.88], "Ir from the precursor alone, with no sink for its carbon": [0, 0, 0, 0, 0, 0, 0], "Ir from the precursor alone, if its residues can form solids, and its carbon graphite, with no barrier": [0, 0, 0, 0, 0, 0.86, 2.1], "C left in broken ligands by its first dose": [12, 14, 20, 20, 20, 20, 19], "at_325_°C_where_the_cycles_give_no_growth": {"left_on_each_nm2": {"I*": 3.9, "CCHCHC*": 3.7, "C*": 0.45}, "most_limiting_step": "CH3* + H* → CH4*, in the dose and purge of H2. Its barrier on the bare face is 0.71 eV. Made ten times faster both ways, it raises the growth a few cycles later from 0.14 to 0.75, the most of 46 tried that pile up no residue. Over the last 20 of 200 more cycles the mean growth is 0.75 with that haste, and 0.14 without."}}, "r²SCAN+rVV10": {"outcomes": {"50 to 125 °C": "no growth of Ir", "150 to 250 °C": "no growth of Ir, with solid C favoured", "275 to 325 °C": "no growth of Ir", "350 to 650 °C": "self-limited growth"}, "°C": [100, 150, 200, 250, 300, 350, 400], "Ir in a cycle": [0, 0, 0, 0, 0.035, 0.64, 1.3], "Ir from the precursor alone, with no sink for its carbon": [0, 0.015, 0, 0, 0, 0, 0], "Ir from the precursor alone, if its residues can form solids, and its carbon graphite, with no barrier": [0, 0.015, 0, 0, 0, 0, 0], "C left in broken ligands by its first dose": [12, 12, 19, 21, 21, 21, 20], "at_325_°C_where_the_cycles_give_no_growth": {"left_on_each_nm2": {"I*": 4.3, "CCHCHC*": 3.8, "C*": 0.33, "Ir(cyclo[CCH2CH2CHCHCH2CH2CH])*": 0.072}, "most_limiting_step": "CCHCHC* → CHCHC* + C*, in the dose and purge of H2. Its barrier on the bare face is 1.69 eV. Made ten times faster both ways, it raises the growth a few cycles later from 0.12 to 0.43, the most of 45 tried that pile up no residue. Over the last 20 of 200 more cycles the mean growth is 0.42 with that haste, and 0.12 without."}}, "optB88-vdW": {"outcomes": {"50 to 75 °C": "no growth of Ir", "100 to 275 °C": "no growth of Ir, with solid C favoured", "300 to 650 °C": "self-limited growth, with solid C favoured"}, "°C": [100, 150, 200, 250, 300, 350, 400], "Ir in a cycle": [0, 0, 0, 0.032, 0.31, 0.93, 1.2], "Ir from the precursor alone, with no sink for its carbon": [0, 0, 0, 0, 0, 0, 0], "Ir from the precursor alone, if its residues can form solids, and its carbon graphite, with no barrier": [0, 0, 0, 0, 0, 1.4, 1.9], "C left in broken ligands by its first dose": [11, 15, 21, 21, 21, 21, 20], "at_275_°C_where_the_cycles_give_no_growth": {"left_on_each_nm2": {"I*": 4.1, "CCHCHC*": 2.7, "CCHCHCCHC*": 0.46, "CCH2CH2CCCHCHC*": 0.3}, "most_limiting_step": "CH3* + H* → CH4*, in the dose and purge of H2. Its barrier on the bare face is 0.77 eV. Made ten times faster both ways, it raises the growth a few cycles later from 0.12 to 0.31, the most of 38 tried that pile up no residue. Over the last 20 of 200 more cycles the mean growth is 0.3 with that haste, and 0.12 without."}}, "RPBE": {"outcomes": {"50 to 125 °C": "no growth of Ir", "150 to 525 °C": "no growth of Ir, with solid C favoured", "550 to 650 °C": "no growth of Ir"}, "°C": [100, 150, 200, 250, 300, 350, 400], "Ir in a cycle": [0, 0, 0, 0, 0, 0, 0], "Ir from the precursor alone, with no sink for its carbon": [0, 0, 0, 0, 0, 0, 0], "Ir from the precursor alone, if its residues can form solids, and its carbon graphite, with no barrier": [0, 0, 0, 0, 0, 0, 0], "C left in broken ligands by its first dose": [0, 0, 0, 0, 0, 0, 0], "at_400_°C_where_the_cycles_give_no_growth": {"left_on_each_nm2": {"C*": 3.2}}}, "rev-vdW-DF2, if every adsorbate crowds every other": {"50 to 100 °C": "no growth of Ir", "125 to 350 °C": "no growth of Ir, with solid C favoured", "375 to 650 °C": "self-limited growth, with solid C favoured"}, "rev-vdW-DF2, if a metal atom can join or leave the film with one halogen, as at a kink": {"50 to 100 °C": "no growth of Ir", "125 to 325 °C": "no growth of Ir, with solid C favoured", "350 to 650 °C": "self-limited growth, with solid C favoured"}}, "one_simulated_cycle": {"about": "Cycle 10 of rev-vdW-DF2's simulation at 375 °C, on each nm². Only the largest amounts are given.", "doses": [{"dose": "Ir(EtCp)(cod)", "gases_given_off_less_taken_up": {"H2(g)": 3.9, "Ir(EtCp)(cod)(g)": -0.65}, "left_after_its_purge": {"I*": 3.5, "CCHCHC*": 1.7, "CCHCHCCHC*": 1.6, "CCHCHC(C)CHC*": 0.41}}, {"dose": "CH3CH2I", "gases_given_off_less_taken_up": {"CH3CH2I(g)": -87, "C2H4(g)": 86, "H2(g)": 38, "I2(g)": 35, "HI(g)": 14, "I(g)": 0.21}, "left_after_its_purge": {"I*": 6.6, "CCHCHCCHC*": 2.9, "CCHCHC*": 0.84}}, {"dose": "H2", "gases_given_off_less_taken_up": {"H2(g)": -18, "CH4(g)": 8.3, "HI(g)": 3.0, "C2H4(g)": 1.4}, "left_after_its_purge": {"I*": 3.5, "C*": 2.2, "CCHCHC*": 1.6, "CCHCHC(C)CHC*": 0.078}}]}, "simulated_window_up_to_400_°C": {"rev-vdW-DF2": "none", "r²SCAN+rVV10": "350 to 400 °C", "optB88-vdW": "none", "RPBE": "none", "agreement": "The functionals disagree on whether there is one.", "rev-vdW-DF2, if every adsorbate crowds every other": "none", "rev-vdW-DF2, if a metal atom can join or leave the film with one halogen, as at a kink": "none", "what the precursor's own deposition leaves of each window if its carbon can also become graphite with no barrier": {"r²SCAN+rVV10": "350 to 400 °C"}, "self-limited growth, without the window's other conditions": {"rev-vdW-DF2": "350 to 400 °C", "r²SCAN+rVV10": "350 to 400 °C", "optB88-vdW": "300 to 400 °C", "RPBE": "none"}}}